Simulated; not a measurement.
{"formula": "Pd2Sn8Sb", "space_group": "P1", "property": "orbital make-up of the electronic states", "method": {"name": "r²SCAN, with Löwdin's projections of the states", "program": "our DFT code", "known_error": "In our tests on 61 crystals, our DFT code and VASP agreed within 0.05 eV on a centre and 1 point on a share nine times in ten, but another choice of orbitals often changes a share by 10 to 60% of itself, and typically moves a centre by 0.1 eV, or by 0.3 for an early metal's d and 0.7 for a metal's p."}, "notes": ["Our DFT code projects the states on free atoms' orbitals, made orthogonal by Löwdin's method, and our own script averages over energy, so counts and shares are approximate.", "A shell's centre is the mean energy of the middle 80% of its filled states, over all its element's atoms, and its marks are the means around their 10% and 90% points. Its count includes its share of the bonds, so a formally empty shell has one too.", "Energies are from the Fermi level, and states are counted down to −12 eV, or −17 for Sn 5s, Sn 5p, Sb 5s and Sb 5p. A shell may have gaps between its marks, so its centre is a mean and needn't be a level. Weight in a distant band can pull a mark far out, and the centre too.", "Densities of states are of both spins, and are converged to about 5%, except beside narrow peaks and in dips. Those at the Fermi level are averaged over about 0.1 eV, so beside a steep edge they take in its tail.", "The rest of the states lies in shells that aren't named, such as most elements' outer s, or in no orbital, as between the atoms. Most metals' empty p shells aren't projected on, so their neighbours' counts and shares take in part of that weight.", "These states are calculated without spin–orbit coupling, which would split Sb 5p and Sn 5p.", "The remaining notes are on the crystal's structure and ground state.", "r²SCAN puts grey tin, the reference for Sn, about 0.1 eV per atom too far below white tin, the metal (against the real difference in Mehl et al., arXiv:2010.07168). So a metal's formation energy can be about 0.1 eV too high for each Sn atom, as our fit to measured intermetallics also finds, with a wide scatter. That changes its energy above the hull only where elemental Sn is a competing phase."], "caution": "The crystal's structure or ground state is in some doubt; see the notes after the results.", "structure": {"cell": {"a": 5.167, "b": 6.528, "c": 8.894, "alpha": 85.53, "beta": 81.65, "gamma": 75.48}, "sites": [["Pd", "1a", 0, 0, 0], ["Pd", "1a", 0.3881, 0.9664, 0.7258], ["Sn", "1a", 0.4063, 0.6435, 0.952], ["Sn", "1a", 0.4095, 0.7486, 0.4732], ["Sn", "1a", 0.4659, 0.1743, -0.0222], ["Sn", "1a", 0.5731, 0.2687, 0.5478], ["Sn", "1a", 0.7756, 0.7011, 0.1685], ["Sn", "1a", 0.9246, 0.7891, 0.7409], ["Sn", "1a", 0.9757, 0.0338, 0.3115], ["Sn", "1a", 0.9714, 0.3174, 0.7568], ["Sb", "1a", 0.2323, 0.3825, 0.2725]], "relaxed_in": "r²SCAN", "starting_structure": "a calculated one from the Alexandria database"}, "values": {"filled_shells": {"Pd 4d": {"electrons_per_atom": 9.3, "centre_eV": -3.63, "lower_mark_eV": -5.3, "upper_mark_eV": -2.2}, "Sn 5s": {"electrons_per_atom": 1.5, "centre_eV": -7.05, "lower_mark_eV": -9.9, "upper_mark_eV": -2.1}, "Sn 5p": {"electrons_per_atom": 2.4, "centre_eV": -3.25, "lower_mark_eV": -8.1, "upper_mark_eV": -0.7}, "Sb 5s": {"electrons_per_atom": 1.7, "centre_eV": -9.15, "lower_mark_eV": -11.1, "upper_mark_eV": -3.7}, "Sb 5p": {"electrons_per_atom": 3.2, "centre_eV": -2.96, "lower_mark_eV": -7.4, "upper_mark_eV": -0.7}}, "states_at_the_fermi_level_per_eV_per_atom": 0.36, "mean_states_per_eV_per_atom_in_ranges_from_the_fermi_level": {"−1.5 to 0 eV": 0.46, "−0.3 to 0 eV": 0.4, "0 to 0.3 eV": 0.37, "0 to 1.5 eV": 0.44}, "shares_at_the_fermi_level_percent": {"Sn 5p": 59, "Sn 5s": 16, "Sb 5p": 10, "Pd 4d": 9, "Sb 5s": 1, "the rest": 4}, "states_at_the_fermi_level_per_eV_per_atom_of_its_element": {"Pd 4d": 0.17, "Sn 5s": 0.08, "Sn 5p": 0.3, "Sb 5s": 0.05, "Sb 5p": 0.41}}, "ground_state": {"method": "r²SCAN", "program": "our DFT code", "energy_above_hull_meV_per_atom": 130, "magnetic_order": "none"}, "notes_on_the_results": {"notes": ["Within 1.5 eV of the Fermi level the density of states, per eV and atom and averaged over about 0.1 eV, is highest (0.55) at −1.35 eV. Within 1.5 eV of the Fermi level it is lowest (0.35) at +0.05 eV.", "The remaining notes are on the crystal's structure and ground state.", "The crystal's relaxation moved far from the starting structure."]}, "run_times": {"this_property": ["Our DFT code, r²SCAN single point with density of states (11 atoms, 168 k-points, 1,144-point k-mesh for the density of states): 3.4 min on 16 vCPUs (Intel Xeon)."]}}